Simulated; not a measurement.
{"formula": "CrNi9Ga2", "space_group": "P4/mmm", "property": "magnetocrystalline anisotropy and orbital moments", "method": {"name": "r²SCAN with spin–orbit coupling, in the projected form, by second variation, summed by tetrahedra", "program": "dft", "known_error": "On 20 ferromagnetic metals in our tests, given their measured structures and orders, it had the measured easy direction for 16 and the anisotropy constant within a factor of two for 10, but another order can reverse its sign. r²SCAN has no unique form for spins that can tilt. On 60 random magnets with small cells, in the DFT code but with smearing, older PAW data and coarser k-meshes, the spin–orbit part in its multicollinear form, which we trust less, differed from the projected form's by a median of 21%, and had the other sign for 6. In the projected form, second variation came within 10% of self-consistent runs for 56 of the 58 of those that had both."}, "notes": ["The anisotropy is for 0 K, and includes the dipolar energy. We haven't tested the orbital moments against measurements.", "An element's sites are numbered as they come in the structure.", "The remaining notes are on the crystal's structure and ground state.", "r²SCAN puts the magnetic metals Cr, Fe and Co too low in energy beside many of their compounds, so one that has been made can seem unstable, most of all where that element is among its competing phases.", "r²SCAN can give a metal moments that are too large, or that the real one lacks, and can choose the wrong order."], "caution": "Some of these results are doubtful; see the notes after them.", "values": {"anisotropy_constant_MJ_per_m3": -0.021, "anisotropy_energy_meV_per_magnetic_atom": -0.017, "easy_plane_at_right_angles_to": "c", "direction_is_clear_of_the_k_point_error": false, "spin_magnetisation_T": 0.15, "orbital_moments_μB": {"spins along c": {"Cr": 0.002, "Ni1": 0.01, "Ni2": 0.018, "Ni3": 0.013, "Ni4": 0.015}, "spins along a": {"Cr": 0.002, "Ni1": 0.008, "Ni2": 0.017, "Ni3": 0.02, "Ni4": 0.012}}}, "structure": {"cell": {"a": 3.534, "c": 10.55}, "sites": [["Cr", "1a", 0, 0, 0], ["Ni", "1c", 0.5, 0.5, 0], ["Ni", "2e", 0, 0.5, 0.5], ["Ni", "2h", 0.5, 0.5, 0.3326], ["Ni", "4i", 0, 0.5, 0.1642], ["Ga", "2g", 0, 0, 0.3339]], "relaxed_in": "r²SCAN", "starting_structure": "a calculated one, made by putting other elements into a structure from the Materials Project or the Crystallography Open Database and relaxing it with the learned potential PET-OMat"}, "ground_state": {"method": "r²SCAN", "program": "dft", "energy_above_hull_meV_per_atom": 4, "magnetic_order": "ferrimagnetic"}, "notes_on_the_results": {"notes": ["In the calculated order, spins are parallel out to 9.99 Å, and opposed in all of the Cr–Cr pairs at 10.55 Å and in none at 10.60 Å. The real crystal's pattern can be another.", "Spin–orbit coupling is added to the collinear state by second variation. In r²SCAN the spin moments within atomic spheres are Cr 2.10 and −2.26; Ni1 0.19 and 0.10; Ni2 0.29; Ni3 0.28; Ni4 0.24 and 0.17 μB.", "The spins come out lying in the plane at right angles to c. Along c they cost 0.0169 meV per magnetic atom more, so K = −0.0206 MJ/m³, to within about 0.0251 from the k-points and how they are summed. K is too near its error, so which direction is easier isn't settled.", "In meV per magnetic atom, the energy along a less that along c is made of +0.006 from spin–orbit coupling in second variation with smearing, +0.022 from removing the smearing and −0.045 from the dipolar fields between the atoms (without a sample's shape). Half the change in each element's spin–orbit energy is Cr +0.013, Ni −0.023, Ga +0.010. That splits what two elements cause together equally between them, and would add up to the first part if second order were exact. Here the shares add up to −0.001, which is far from it, so they are at best a rough guide to which element causes the anisotropy.", "Orbital moments are means over a site's atoms, projected on orthogonalised (Löwdin) atomic orbitals, in second variation, and positive where parallel to the atom's spin.", "The anisotropy field 2|K|/M would be 0.347 T, but no field, magnetic hardness or energy product is given as a value, since K's sign isn't settled.", "The elements' parts nearly cancel, so second variation may be far off a self-consistent result.", "The dipolar part is summed over the spin density of the run without spin–orbit coupling. It leaves out each atom's field on itself, taking an atom to be all the points that lie nearest to it.", "In its projected form, r²SCAN sees the spin density only along the direction that is being tested, so a tilt of the spins away from that direction has no exchange field.", "By the DFT code's own check, second variation's spin–orbit part may be off even in sign, through terms of higher order in the coupling or too coarse a k-mesh.", "The finest k-mesh has 1,296 points. The directions' energies are summed on it by tetrahedra, which have no smearing but converge more slowly with the k-mesh. The density, the spin and orbital moments and the elements' shares have a Gaussian smearing of 0.1 eV. The PAW data and the cutoff, of 528 eV, are the defaults of the DFT code."]}, "run_times": {"this_property": ["r²SCAN single point (24 atoms, 162 k-points, spin-polarised): 68 s on 8 vCPUs (Intel Xeon).", "NumPy and SciPy, dipolar sum over the spin density: 12 s on 8 vCPUs (Intel Xeon).", "r²SCAN single point with force-theorem magnetic anisotropy, continued from the converged state, 2 runs (24 atoms, 162 k-points, spin-polarised): 2.7 min and 8.4 min (1,296-point k-mesh for the non-self-consistent bands) on 8 vCPUs (Intel Xeon).", "Together these used 1.7 vCPU-hours."]}}